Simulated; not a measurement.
{"material": "amorphous SiO₂/largely crystalline HfO₂ with an oxide layer of P, at 10.9×10¹⁴ cations/cm²", "family": "thinner and thicker dipole layers between amorphous silica and largely crystalline hafnia", "design": {"dopant": "P", "codopant": null, "share": 50, "cations": 12}, "added_cations_1e14_per_cm2": {"P": 10.88}, "method": "Learned potentials made this structure. NEP89 quenched the two films, and PET-MAD relaxed them, and then, with every mass set to 25 u, melted the middle of the stack at 5000 K, held it at 3200 K for 4.5 ps, cooled it to 1400 K in 9 ps and then to 100 K, and relaxed it. r²SCAN at 500 eV (PAW, Γ point, dipole correction) then relaxed it for up to 12 steps, towards 0.12 eV/Å. Atoms tagged 0 stayed where the potentials put them, and those tagged 2 moved as one body. The undoped stacks' and crystalline oxides' values were calculated beforehand in the DFT code, with the same PAW files. A threshold shift is the vacuum step of a blank, which is the same stack with a layer of HfO₂, less this stack's. In trials with P alone, at eight cations a cell, no chain of bonds joined the silica to the hafnia in 3 of 16 cells. The shift of such a cell is that of two separate faces with the oxide between them, and not of a bonded gate stack. The blank's layer has as many cations as this one. What HSE06 adds to the blank is taken from a blank with eight. No cell was tested for whether bonds still join the silica to the hafnia.", "check_against_measurements": "At this dose the method failed its check. With La, Al and Y, mean shifts from the blank were 0.37 V off, where predicting no shift gives 0.29, though the three came out in the measured order. From the stack with no layer, which wasn't the check's zero, they were 0.20 V off. The measured values were interpolated or scaled from other doses, and the other elements and quantities are unchecked at this one. No measured shift was compared for P.", "limits": "There is no silicon channel, gate metal or fixed charge, and the layer was put at the interface by hand. The potentials have no explicit long-range electrostatics. PET-MAD's energies favour large dipoles more than r²SCAN's do, so it probably exaggerates differences between layers. The slab's free faces can set its gap. The melt's height is fixed by an assumed volume for each oxide, which the added thickness mostly repeats.", "note": "This is one small glass. Its step scatters from glass to glass by 0.6 to 1.2 V, depending on the layer, so only the mean of many is a prediction. A state's shares are as the DFT code divides it among the atoms, and another division would give other shares.", "zero_of_the_shifts": "The blank only adds HfO₂ to HfO₂, which should shift nothing, yet its vacuum step lies 0.41 ± 0.05 V from that of the stack with no layer, for an unknown cause. So the zero of these shifts is unsure by about that much, and those from the blank were mostly more negative than the measured ones.", "threshold_shift_of_all_cells_V": {"mean": -1.039, "standard_error": 0.156, "cells": 119, "mean_from_the_stack_with_no_layer": -0.634}, "r2SCAN": {"vacuum_step_hafnia_less_silica_eV": -3.828, "slab_gap_eV": 1.392, "highest_filled_state_shares": {"O": 0.94, "Si": 0.06, "Hf": 0.0, "P": 0.0}, "lowest_empty_state_shares": {"O": 0.4, "Si": 0.0, "Hf": 0.6, "P": 0.0}, "threshold_shift_V": 2.172, "largest_force_left_eV_per_angstrom": 0.09, "dopants": {"P": {"effective_coordination_number": 3.76, "oxygen_bond_angstrom": 1.535, "share_of_its_oxygens_on_Si": 0.18, "share_of_its_oxygens_on_Hf": 0.41}}, "Si_O_Si_bridges": 43, "oxygens_on_one_Si": 9, "O_O_bonds": 0}, "structure_from_the_learned_potentials": {"cell_angstrom": [10.5, 10.5, 32.0], "elements": "O Si O O Si O O O O O O O Si Si O O Si Si O O Si O O O O O O Si Si O Si Si O Si Si Si O Si O O O Si Si O O O O O Si Si O O Si Si O O O O O O Si O O O O Si O O O O Si O O O O Hf O O Hf O O O O O O O Hf O O O O O O Hf O O O O Hf O O O Hf Hf O O Hf Hf O O O O O O O O Hf O Hf O Hf Hf O Hf O Hf O Hf O Hf Hf O Hf O O Hf O Hf Hf O O Hf O Hf P O O O P O O O P P O O O O P P O P P O O O O O P O O O P O P P O O O O O O O O O O", "tags": "111010100010011100000100100111111011000101011111000100100001010010110010122222112211112221212122112212111122211111121222122221212111212122211211111111111111111111111111111111111111111111", "positions_angstrom": [[2.546, 3.654, 10.307], [1.906, 7.53, 11.628], [1.702, 1.753, 13.282], [10.174, 3.996, 5.118], [5.456, 0.749, 13.43], [6.128, 1.006, 5.596], [7.511, 1.189, 9.998], [4.032, 7.667, 8.219], [0.287, 7.834, 7.434], [8.171, 8.088, 7.783], [4.982, 9.838, 12.924], [9.475, 1.37, 5.509], [5.433, 10.312, 6.49], [3.363, 3.005, 8.942], [9.753, 8.759, 9.793], [8.843, 9.798, 12.18], [9.619, 8.668, 8.183], [2.504, 10.096, 6.752], [2.319, 4.42, 5.496], [2.261, 8.677, 5.949], [0.765, 8.012, 5.889], [6.884, 6.74, 9.861], [1.303, 0.606, 6.378], [10.314, 9.224, 5.278], [8.676, 7.322, 11.655], [5.412, 8.695, 6.172], [7.575, 3.194, 5.42], [1.439, 4.789, 13.041], [4.623, 8.682, 11.869], [4.592, 2.05, 9.258], [7.155, 6.873, 11.429], [0.368, 2.185, 12.496], [10.399, 4.012, 9.612], [4.936, 7.294, 6.915], [3.114, 2.484, 13.557], [1.125, 2.951, 9.834], [6.409, 2.52, 7.722], [6.594, 1.3, 8.783], [6.242, 6.45, 7.362], [1.86, 2.266, 8.548], [8.523, 5.543, 8.342], [9.641, 8.571, 11.38], [10.264, 0.127, 6.162], [0.508, 1.879, 10.929], [0.208, 3.788, 12.702], [9.705, 7.96, 19.091], [4.909, 5.758, 13.586], [5.993, 7.828, 11.953], [9.132, 2.937, 5.826], [0.816, 5.0, 5.75], [6.099, 10.469, 7.973], [2.149, 7.748, 10.039], [6.217, 2.586, 6.097], [9.75, 4.507, 8.215], [1.483, 6.027, 12.04], [9.269, 3.171, 7.43], [0.504, 5.069, 7.348], [4.152, 6.164, 6.038], [0.719, 6.55, 5.186], [4.292, 9.2, 10.365], [3.755, 4.588, 6.269], [2.848, 4.011, 13.128], [2.544, 9.824, 8.343], [3.454, 4.271, 7.833], [4.372, 1.508, 17.355], [7.463, 6.754, 8.355], [4.408, 1.822, 12.831], [7.11, 0.843, 13.119], [3.888, 0.28, 6.349], [4.923, 3.544, 5.77], [3.245, 8.647, 9.224], [9.679, 10.195, 7.626], [1.371, 0.604, 22.991], [2.716, 2.471, 24.862], [10.49, 2.463, 25.057], [4.12, 7.713, 25.352], [2.748, 0.714, 26.813], [8.0, 0.715, 26.814], [10.271, 4.165, 21.42], [3.853, 9.535, 21.043], [10.484, 5.96, 25.061], [7.994, 4.214, 26.828], [2.32, 7.41, 19.551], [3.934, 4.32, 23.195], [7.685, 9.592, 18.812], [3.428, 5.624, 20.972], [9.367, 4.21, 25.353], [2.744, 4.212, 26.823], [0.31, 0.708, 26.872], [9.128, 6.017, 21.296], [2.708, 5.957, 24.865], [6.579, 4.472, 22.759], [7.958, 5.957, 24.867], [7.805, 6.106, 22.79], [7.967, 2.473, 24.867], [10.491, 9.458, 25.054], [6.564, 0.567, 22.674], [3.704, 7.702, 23.255], [1.458, 2.462, 26.445], [7.997, 7.711, 26.818], [1.328, 4.349, 22.875], [5.556, 7.717, 26.882], [3.099, 7.271, 17.618], [10.358, 0.622, 21.491], [3.962, 9.04, 18.464], [9.08, 4.095, 23.168], [4.12, 4.214, 25.352], [6.709, 2.466, 26.449], [5.237, 9.462, 25.061], [6.187, 2.598, 21.244], [9.077, 0.816, 23.182], [1.021, 5.64, 20.563], [9.179, 7.753, 23.226], [0.865, 2.424, 21.392], [5.631, 8.051, 20.038], [0.306, 7.711, 26.877], [5.05, 4.242, 21.467], [5.56, 0.714, 26.875], [9.372, 7.709, 25.35], [5.553, 4.214, 26.881], [7.706, 9.365, 22.824], [4.126, 0.716, 25.349], [2.745, 7.71, 26.82], [6.704, 5.963, 26.453], [5.241, 2.466, 25.06], [7.646, 2.49, 22.751], [5.234, 5.965, 25.066], [2.462, 9.344, 22.662], [2.715, 9.461, 24.864], [2.52, 6.016, 22.862], [10.217, 7.844, 21.183], [9.934, 3.683, 19.426], [1.457, 9.458, 26.445], [1.261, 7.541, 22.562], [7.967, 9.461, 24.865], [2.32, 2.456, 22.775], [0.303, 4.209, 26.879], [9.377, 0.71, 25.347], [6.707, 9.462, 26.447], [3.849, 0.697, 23.153], [8.971, 9.442, 21.304], [1.453, 5.958, 26.449], [6.672, 7.704, 22.567], [4.979, 1.0, 21.477], [8.429, 8.418, 18.406], [1.553, 7.61, 14.548], [2.735, 5.234, 18.561], [8.811, 2.477, 21.127], [4.69, 1.95, 16.019], [0.224, 9.381, 15.709], [0.61, 8.458, 12.008], [5.732, 3.209, 16.035], [6.204, 5.117, 13.545], [9.311, 8.779, 15.387], [2.235, 10.028, 14.226], [6.322, 3.497, 13.609], [5.517, 0.086, 19.751], [1.018, 9.496, 21.116], [1.718, 6.326, 15.499], [2.347, 5.9, 19.839], [3.693, 2.602, 21.259], [6.043, 6.784, 19.156], [9.079, 2.392, 19.418], [7.462, 7.066, 18.552], [9.954, 1.119, 19.503], [5.055, 6.632, 18.036], [7.11, 5.484, 12.337], [8.177, 2.751, 15.33], [1.75, 9.065, 15.19], [7.041, 5.131, 14.969], [9.564, 1.412, 13.192], [8.653, 8.504, 16.779], [8.528, 0.292, 13.289], [1.065, 6.632, 16.822], [6.974, 3.52, 15.111], [4.692, 9.314, 19.722], [5.426, 0.914, 15.067], [9.196, 7.671, 14.457], [6.096, 5.617, 20.13], [3.293, 7.911, 12.369], [8.578, 10.12, 14.72], [1.107, 5.233, 14.615], [7.841, 2.38, 18.654], [3.481, 2.473, 15.169], [2.532, 8.865, 16.468], [3.203, 6.187, 15.82]]}, "structure_after_r2SCAN": {"cell_angstrom": [10.5, 10.5, 32.0], "elements": "O Si O O Si O O O O O O O Si Si O O Si Si O O Si O O O O O O Si Si O Si Si O Si Si Si O Si O O O Si Si O O O O O Si Si O O Si Si O O O O O O Si O O O O Si O O O O Si O O O O Hf O O Hf O O O O O O O Hf O O O O O O Hf O O O O Hf O O O Hf Hf O O Hf Hf O O O O O O O O Hf O Hf O Hf Hf O Hf O Hf O Hf O Hf Hf O Hf O O Hf O Hf Hf O O Hf O Hf P O O O P O O O P P O O O O P P O P P O O O O O P O O O P O P P O O O O O O O O O O", "tags": "111010100010011100000100100111111011000101011111000100100001010010110010122222112211112221212122112212111122211111121222122221212111212122211211111111111111111111111111111111111111111111", "positions_angstrom": [[2.606, 3.772, 10.306], [1.935, 7.788, 11.657], [1.755, 2.113, 13.467], [10.174, 3.996, 5.118], [5.509, 1.037, 13.322], [6.128, 1.006, 5.596], [7.478, 1.187, 10.022], [4.032, 7.667, 8.219], [0.287, 7.834, 7.434], [8.171, 8.088, 7.783], [5.082, 10.118, 12.802], [9.475, 1.37, 5.509], [5.433, 10.312, 6.49], [3.384, 3.032, 8.958], [9.785, 8.802, 9.784], [8.96, 10.148, 12.082], [9.619, 8.668, 8.183], [2.504, 10.096, 6.752], [2.319, 4.42, 5.496], [2.261, 8.677, 5.949], [0.765, 8.012, 5.889], [6.962, 6.833, 9.892], [1.303, 0.606, 6.378], [10.314, 9.224, 5.278], [8.65, 7.646, 11.77], [5.412, 8.695, 6.172], [7.575, 3.194, 5.42], [1.503, 5.106, 13.149], [4.665, 8.902, 11.828], [4.595, 2.067, 9.276], [7.187, 7.079, 11.447], [0.439, 2.509, 12.628], [10.41, 4.071, 9.628], [4.936, 7.294, 6.915], [3.205, 2.82, 13.563], [1.176, 3.071, 9.883], [6.409, 2.52, 7.722], [6.594, 1.3, 8.783], [6.242, 6.45, 7.362], [1.865, 2.29, 8.635], [8.523, 5.543, 8.342], [9.673, 8.811, 11.367], [10.264, 0.127, 6.162], [0.596, 2.113, 11.096], [0.255, 4.106, 12.875], [9.843, 8.739, 19.068], [5.017, 5.902, 13.695], [5.978, 7.974, 11.964], [9.132, 2.937, 5.826], [0.816, 5.0, 5.75], [6.099, 10.469, 7.973], [2.188, 7.847, 10.072], [6.217, 2.586, 6.097], [9.75, 4.507, 8.215], [1.476, 6.322, 12.139], [9.269, 3.171, 7.43], [0.504, 5.069, 7.348], [4.152, 6.164, 6.038], [0.719, 6.55, 5.186], [4.346, 9.303, 10.298], [3.755, 4.588, 6.269], [2.913, 4.334, 13.12], [2.544, 9.824, 8.343], [3.454, 4.271, 7.833], [4.477, 1.748, 17.277], [7.463, 6.754, 8.355], [4.45, 2.128, 12.78], [7.165, 1.155, 13.018], [3.888, 0.28, 6.349], [4.923, 3.544, 5.77], [3.286, 8.686, 9.208], [9.679, 10.195, 7.626], [1.459, 1.446, 22.933], [2.784, 3.325, 24.814], [10.559, 3.316, 25.008], [4.188, 8.566, 25.304], [2.817, 1.568, 26.765], [8.068, 1.568, 26.765], [10.356, 5.009, 21.387], [3.962, 10.324, 20.971], [10.552, 6.813, 25.013], [8.062, 5.067, 26.779], [2.397, 8.167, 19.456], [4.01, 5.148, 23.156], [7.839, 10.33, 18.572], [3.564, 6.504, 20.971], [9.435, 5.063, 25.304], [2.812, 5.065, 26.774], [0.378, 1.562, 26.823], [9.242, 6.869, 21.271], [2.776, 6.811, 24.816], [6.66, 5.312, 22.732], [8.026, 6.811, 24.818], [7.887, 6.953, 22.738], [8.035, 3.327, 24.818], [10.559, 10.311, 25.005], [6.646, 1.392, 22.617], [3.769, 8.55, 23.216], [1.526, 3.316, 26.396], [8.065, 8.564, 26.769], [1.406, 5.18, 22.868], [5.624, 8.571, 26.834], [3.254, 7.968, 17.553], [10.445, 1.475, 21.429], [4.1, 9.756, 18.417], [9.157, 4.947, 23.13], [4.188, 5.067, 25.303], [6.777, 3.319, 26.401], [5.305, 10.316, 25.012], [6.273, 3.425, 21.226], [9.163, 1.664, 23.13], [1.172, 6.427, 20.577], [9.25, 8.609, 23.187], [0.959, 3.274, 21.354], [5.794, 8.847, 19.991], [0.374, 8.564, 26.828], [5.142, 5.071, 21.439], [5.628, 1.567, 26.826], [9.44, 8.562, 25.301], [5.621, 5.067, 26.832], [7.798, 10.205, 22.771], [4.194, 1.569, 25.3], [2.813, 8.564, 26.771], [6.772, 6.816, 26.404], [5.31, 3.32, 25.011], [7.728, 3.332, 22.704], [5.302, 6.819, 25.017], [2.56, 10.188, 22.596], [2.783, 10.314, 24.815], [2.577, 6.859, 22.811], [10.309, 8.704, 21.11], [10.031, 4.542, 19.393], [1.525, 10.312, 26.396], [1.34, 8.394, 22.508], [8.035, 10.314, 24.816], [2.418, 3.298, 22.718], [0.371, 5.063, 26.83], [9.445, 1.563, 25.298], [6.775, 10.316, 26.398], [3.938, 1.527, 23.085], [9.055, 10.287, 21.239], [1.521, 6.811, 26.4], [6.759, 8.554, 22.534], [5.078, 1.814, 21.405], [8.586, 9.122, 18.29], [1.66, 8.026, 14.537], [2.919, 5.929, 18.618], [8.895, 3.342, 21.091], [4.844, 2.224, 15.965], [0.333, 9.932, 15.421], [0.647, 8.743, 11.999], [5.954, 3.402, 16.088], [6.331, 5.313, 13.594], [9.45, 9.19, 15.264], [2.475, 10.354, 14.021], [6.513, 3.695, 13.667], [5.661, 0.854, 19.712], [1.114, 10.348, 21.053], [1.888, 6.802, 15.537], [2.477, 6.683, 19.818], [3.79, 3.429, 21.206], [6.198, 7.556, 19.142], [9.162, 3.262, 19.371], [7.627, 7.787, 18.563], [10.019, 1.981, 19.459], [5.22, 7.367, 18.022], [7.201, 5.7, 12.38], [8.41, 3.046, 15.41], [1.87, 9.528, 15.037], [7.197, 5.364, 15.005], [9.606, 1.726, 13.25], [8.9, 8.998, 16.722], [8.575, 0.608, 13.185], [1.236, 7.149, 16.852], [7.18, 3.76, 15.16], [4.825, 10.086, 19.661], [5.512, 1.185, 14.973], [9.39, 7.975, 14.479], [6.24, 6.424, 20.162], [3.322, 8.192, 12.39], [8.561, 10.384, 14.605], [1.336, 5.621, 14.738], [7.914, 3.277, 18.627], [3.683, 2.864, 15.144], [2.577, 9.464, 16.387], [3.388, 6.781, 15.847]]}, "run_times": ["melt and quench of 2 cells with the learned potential PET-MAD, 64 runs (186 atoms): 3,452 to 8,199 s each on 4 vCPUs (AMD EPYC, Intel Xeon).", "r²SCAN relaxation, 126 runs (186 atoms): 158 to 898 s each on 16 vCPUs (AMD EPYC, Intel Xeon).", "HSE06 single point, 4 runs (186 atoms): 742 to 1,096 s each on 16 vCPUs (AMD EPYC)."]}